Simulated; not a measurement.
{"formula": "BaDyFe2O5", "space_group": "Pmma", "property": "relaxed structure and formation energy", "method": {"name": "r²SCAN+U (U = 2.5 eV on Fe)", "program": "our DFT code", "known_error": "On oxides and halides with a U in our tests, it missed measured formation enthalpies by 0.03 eV per atom and volumes by 1% on average. Its competing phases and elements may have used one too. Put on one zero, their energies agreed within 0.13 meV per atom in nine of ten, but about one magnetic run in fifty ended in another state."}, "notes": ["A learned potential took the relaxation's first steps, and DFT finished it. No distortion of lower symmetry was looked for, except any that an order of spins or orbitals brings, so the crystal may be unstable against one.", "The hull is built from a list of measured and predicted phases of these elements, in the same method. Most of those were relaxed by a learned potential and then loosely by DFT, which in a few left the potential's cell as it was.", "The energies of the metals with a U, and of O₂, F₂ and Cl₂, each have a shift that is fitted to measured formation enthalpies.", "A label such as Fe1 counts that element's sites, in the structure's order.", "The formation energy is relative to bcc Ba, hcp Dy (taken without spin, though weak 5d moments would lower that metal by about 20 meV per atom in r²SCAN with 4f frozen), Fe's fitted energy and O₂'s fitted energy.", "Dy is calculated as trivalent, with its 4f electrons held in the core, so their moment and levels are left out. Its PAW file is pslibrary's, regenerated with an added f projector that was set by agreement with VASP.", "Holding 4f in the core leaves false steps in formation energy from one lanthanide to the next. In our tests against measurement, and relative to La₂O₃, the sesquioxides in plain r²SCAN are bound too weakly by 0.4 eV for each Pr, 0.25 for Nd and 0.1 for Sm, and too strongly by up to 0.1 for Tb to Er and 0.2 for Tm. Gd's and Lu's, with 4f in the valence, are 0.15 and 0.2 too weak on that scale. The steps are smaller in alloys. The energy above the hull mostly cancels these steps. A frozen 4f shell overstates the lanthanides' contraction. In our r²SCAN tests against measured cells, insulators' volumes were typically 2% too large with Pr or Nd and 1 to 2% too small with Dy to Tm, against 0.5% too large with Y, La or Lu.", "Its gap is called direct or indirect in the zone of the magnetic cell, which is twice as large as the crystal's primitive cell and folds its bands.", "In our tests on oxides, the gap in r²SCAN with a U missed measured ones by 0.5 eV on average, and was about as often too wide as too narrow.", "r²SCAN+U can choose the wrong magnetic order, or give one to a crystal that really has none."], "caution": "Some of these results are doubtful; see the notes after them.", "structure": {"cell": {"a": 8.059, "b": 3.843, "c": 7.56}, "sites": [["Ba", "2a", 0, 0, 0], ["Dy", "2c", 0, 0, 0.5], ["Fe", "2f", 0.25, 0.5, 0.2554], ["Fe", "2f", 0.25, 0.5, 0.7306], ["O", "2e", 0.25, 0, 0.315], ["O", "2e", 0.25, 0, 0.6771], ["O", "2f", 0.25, 0.5, 0.0051], ["O", "4j", 0.0126, 0.5, 0.313]], "relaxed_in": "r²SCAN+U (U = 2.5 eV on Fe)", "before_relaxation": {"source": "a measured one from the Crystallography Open Database", "space_group": "Pmma", "cell": {"a": 8.045, "b": 3.851, "c": 7.547}, "sites": [["Ba", "2a", 0, 0, 0], ["Dy", "2c", 0, 0, 0.5], ["Fe", "2f", 0.25, 0.5, 0.2545], ["Fe", "2f", 0.25, 0.5, 0.7308], ["O", "2e", 0.25, 0, 0.314], ["O", "2e", 0.25, 0, 0.686], ["O", "2f", 0.25, 0.5, 0.002], ["O", "4j", 0.0149, 0.5, 0.3114]]}}, "values": {"formation_energy_eV_per_atom": -2.625, "energy_above_hull_meV_per_atom": 16, "band_gap_eV": 1.33, "gap_is_direct": false, "least_direct_gap_eV": 1.41, "density_g_per_cm3": 6.97, "volume_Å3_per_atom": 13.01, "magnetic_order_without_4f_moments": "antiferromagnetic", "kind_of_order_is_decided_in_this_method": true, "net_moment_without_4f_moments_μB_per_formula_unit": 0.0, "dimensions_of_bonding": 3, "is_polar": false, "nearest_neighbours_Å": {"Fe–O": 1.89, "Dy–O": 2.39, "Ba–O": 2.78}, "neighbours": {"Ba": "12 O at 2.78 to 3.16 Å [BaO₁₂ cuboctahedron]", "Dy": "8 O (4 at 2.39, 2 at 2.42 and 2 at 2.45 Å) [DyO₈ cube]", "Fe1": "5 O (1 at 1.89, 2 at 1.96 and 2 at 1.97 Å) [FeO₅ square pyramid]", "Fe2": "5 O (2 at 1.96, 1 at 2.08 and 2 at 2.14 Å) [FeO₅ square pyramid]", "O1, O2 and O4": "2 Fe at 1.96 to 2.14 Å (154 to 158° apart), 2 Dy at 2.39 to 2.45 Å and 2 Ba at 3.05 to 3.16 Å", "O3": "2 Fe at 1.89 and 2.08 Å (180° apart) and 4 Ba at 2.78 Å"}, "shortest_distances_of_other_pairs_Å": {"Dy–Fe": 3.28, "Ba–Fe": 3.39, "Fe–Fe": 3.59, "Ba–Dy": 3.78, "Ba–Ba": 3.84, "Dy–Dy": 3.84}, "lowest_mixture_of_other_formulas": [{"formula": "Ba2DyFe3O8", "space_group": "P4/mmm", "share_of_atoms": 0.778, "formation_energy_eV_per_atom": -2.574, "structure_is_by_analogy": true}, {"formula": "Dy2O3", "space_group": "Ia-3", "share_of_atoms": 0.093, "formation_energy_eV_per_atom": -4.0, "structure_is_from": "the Materials Project"}, {"formula": "DyFeO3", "space_group": "Pnma", "share_of_atoms": 0.093, "formation_energy_eV_per_atom": -2.902, "structure_is_from": "the Materials Project"}, {"formula": "Fe", "share_of_atoms": 0.037}], "energy_above_that_mixture_meV_per_atom": 16}, "measured": ["Measured at an unlisted temperature: a = 8.045 Å, b = 3.851 Å and c = 7.547 Å (Journal of Solid State Chemistry 177, 281, 2004; COD 1532999). The relaxed volume is 0.1% larger. In the measured cell, the relaxed fractional coordinates put every atom within 0.07 Å of its measured place.", "Measured: volume 12.99 Å³/atom (diffraction)."], "notes_on_the_results": {"notes": ["Through its 12 O, Ba shares faces with 4 Ba, 2 Dy and 8 Fe, and corners with 4 Ba and 8 Dy. Through its 8 O, Dy shares faces with 2 Ba, edges with 4 Dy and 8 Fe, and corners with 8 Ba. Through its 5 O, each Fe shares faces with 4 Ba, edges with 4 Dy, and corners with 5 Fe (Fe–O–Fe 154 to 180°).", "Another structure of this formula, one from the Materials Project in space group P4/mmm, lies 16 meV per atom above the crystal.", "The relaxed crystal is itself among the listed phases, one from the Materials Project, and the Materials Project or the COD lists a sample in its space group.", "The lowest calculated mixture of competing phases rests on the fitted energy of Fe, with which that metal's compounds are usually off by 0.1 eV for each of its atoms, and seldom by over 0.3. Alloys and other metal-rich compounds of Fe are left out in r²SCAN+U, and one of them might lower the mixture.", "Occupations of the d shells' natural orbitals, out of 1 for each spin, with U = 2.5 eV on Fe: Fe1, majority 1.00 × 3, 0.98 × 2 and minority 0.29, 0.24, 0.17, 0.15, 0.09; Fe2, majority 1.00, 0.99 × 2, 0.98, 0.96 and minority 0.98, 0.17, 0.08 × 2, 0.06.", "The electrons with a U may settle in several states, and this is the lowest that a search found in this cell."]}, "run_times": {"relaxation_and_ground_state": ["Our DFT code, r²SCAN+U single point (18 atoms, 40 k-points, spin-polarised): 31 s on 4 vCPUs (AMD EPYC).", "Our DFT code, r²SCAN+U search for the lowest filling of the orbitals, 2 runs (spin-polarised, light settings): 20 s (36 atoms, 8 k-points) and 76 s (18 atoms, 12 k-points) on 4 vCPUs (AMD EPYC).", "Our DFT code, r²SCAN+U single point, 13 runs (18 atoms): from 13 s (84 k-points, light settings) to 41 s (84 k-points, spin-polarised, light settings) on 4 vCPUs (AMD EPYC), summing to 5.4 min.", "Our DFT code, r²SCAN+U single point, 23 runs (spin-polarised): from 9 s (36 atoms, 3×3×3 k-mesh, light settings) to 35 s (36 atoms, 40 k-points, light settings) on 16 vCPUs (AMD EPYC), summing to 8.8 min.", "Our DFT code, r²SCAN+U relaxation, 4 runs (spin-polarised): from 23 s (18 atoms, 160 k-points, 2 steps) to 54 s (36 atoms, 96 k-points, 2 steps) on 16 vCPUs (AMD EPYC), summing to 2.4 min.", "Our DFT code, r²SCAN+U single point with band energies, 3 runs (36 atoms, 96 k-points, spin-polarised): from 42 s (bands at 11 k-points) to 73 s (bands at 53 k-points) on 16 vCPUs (AMD EPYC), summing to 2.8 min.", "Together these used 4.2 vCPU-hours."]}}